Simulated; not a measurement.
{"material": "amorphous Ge₂₄As₇Se₄₀Te₂₉", "nominal_atomic_percent": {"As": 7.0, "Ge": 24.0, "Se": 40.0, "Te": 29.0}, "how_its_cells_were_made": "A learned potential (a NEP) cooled 6 melts of about 100 atoms (starting temperature 1200 K) at 0.7 K/ps, under 0.3 GPa, and another, PET-MAD, annealed them. VASP, in r²SCAN+rVV10 without spin, then relaxed each glass's atoms and volume at 0 K. The melts were cooled under a load, which was chosen to bring six trial glasses near their measured densities. So fast a quench leaves more disorder than a real glass has, and the composition may really crystallise or unmix.", "cell": "Number 2 of 6. One cell's values scatter about the glass's.", "atoms_in_the_cell": {"As": 8, "Ge": 24, "Se": 40, "Te": 29}, "structure": {"method": "A learned potential's quench, last relaxed in r²SCAN+rVV10 by our DFT code.", "cubic_cell_side_angstrom": 14.734, "positions_angstrom": {"As": [[9.22, 13.49, 5.57], [14.45, 13.72, 11.7], [0.79, 5.03, 5.43], [0.77, 11.9, 13.18], [4.99, 0.85, 12.91], [11.17, 11.24, 11.36], [2.92, 3.64, 5.05], [4.19, 11.29, 12.04]], "Ge": [[11.8, 4.36, 5.33], [3.43, 3.07, 8.4], [2.55, 12.79, 6.09], [5.85, 1.03, 9.44], [8.68, 7.34, 14.49], [9.1, 2.78, 3.62], [14.42, 5.94, 3.41], [13.03, 8.7, 5.49], [11.57, 5.27, 13.68], [3.63, 10.3, 3.49], [9.62, 9.99, 5.88], [0.47, 0.79, 8.73], [0.25, 5.63, 14.33], [1.46, 9.31, 6.23], [5.46, 10.33, 0.66], [8.63, 12.5, 0.04], [12.38, 12.29, 0.05], [9.53, 13.82, 12.9], [1.74, 7.7, 11.39], [10.04, 7.5, 11.28], [5.46, 2.49, 2.89], [8.04, 1.32, 0.48], [9.4, 5.34, 5.93], [5.0, 11.03, 6.92]], "Se": [[1.13, 5.05, 1.73], [4.87, 13.09, 5.68], [10.9, 2.08, 4.94], [2.71, 11.19, 7.89], [11.19, 9.41, 4.19], [14.29, 12.88, 1.38], [14.66, 8.34, 3.75], [11.82, 14.19, 13.47], [8.49, 1.22, 12.87], [4.93, 11.94, 2.33], [1.68, 11.47, 4.27], [14.03, 3.18, 5.51], [10.45, 11.22, 0.95], [4.22, 0.98, 7.65], [10.01, 2.0, 1.55], [2.1, 6.93, 13.6], [9.45, 5.11, 14.65], [7.12, 1.61, 4.36], [5.2, 14.11, 11.01], [13.03, 6.94, 14.56], [4.4, 4.59, 3.4], [1.58, 13.98, 10.16], [3.59, 9.95, 13.98], [6.3, 2.95, 0.71], [3.49, 2.55, 12.04], [12.16, 5.43, 3.13], [9.86, 4.06, 9.39], [14.05, 10.32, 6.87], [14.39, 7.58, 10.33], [11.59, 5.66, 11.33], [7.12, 10.94, 13.81], [8.67, 5.1, 3.62], [1.14, 3.12, 9.0], [13.56, 10.55, 13.59], [3.73, 0.84, 3.01], [9.38, 12.85, 10.76], [7.38, 13.96, 1.44], [10.64, 13.32, 3.68], [10.17, 8.72, 13.28], [3.96, 4.82, 6.9]], "Te": [[12.86, 13.73, 4.94], [12.49, 2.91, 14.16], [0.99, 0.15, 6.18], [13.22, 12.15, 9.99], [8.24, 3.37, 7.5], [7.74, 11.43, 4.75], [2.98, 14.31, 14.03], [8.54, 8.43, 2.07], [6.77, 11.4, 8.77], [7.67, 6.47, 10.86], [12.17, 3.5, 8.37], [1.81, 10.47, 11.13], [5.78, 9.69, 10.64], [10.58, 9.41, 9.54], [12.75, 6.68, 7.13], [5.07, 9.0, 5.3], [0.03, 3.56, 12.78], [8.77, 7.73, 6.98], [12.6, 0.76, 9.07], [3.42, 6.78, 9.75], [8.19, 0.58, 8.65], [10.62, 12.0, 7.29], [13.82, 0.28, 2.73], [5.17, 3.55, 10.4], [6.38, 7.07, 13.31], [5.73, 7.98, 1.81], [2.36, 1.62, 1.0], [2.69, 8.49, 1.96], [0.75, 6.69, 8.08]]}}, "density": {"method": "The volume that VASP's r²SCAN+rVV10 gave after the learned potential's quench.", "known_error": "It was about 4% under the measured density in 32 chalcogenide glasses and films.", "g_per_cm3": 4.78}, "thermal_conductivity": {"method": "Calculated by the harmonic theory of Allen and Feldman, in r²SCAN+rVV10 without spin, by our plane-wave PAW DFT code. That relaxed the cell's atoms again at its volume, to 0.003 eV/Å, and found its force constants by perturbation theory, at 300 eV and Γ. They were interpolated to 4×4×4 wavevectors, with the long-ranged forces of the Born charges. A mode's diffusivity sums its couplings to the others by the heat flux, and we gave that sum's delta function a Gaussian's standard deviation of 0.34 meV, which is four spacings of the lower half of the modes. The modes have Bose–Einstein statistics, and the structure is frozen at every temperature. Anharmonicity, the long free paths of sound waves, any electrons' heat and a film's interfaces are left out.", "known_error": "It usually reads low, and it failed its check on changes. For about 35 chalcogenide glasses and films at room temperature, it gave a median of about 0.75 of the measured value, and 0.6 to 1.15 for eight in ten. Most bulk selenides read about 0.7, as did Ge₂Sb₂Te₅, the best-measured film, while one laboratory's films and two Te-rich glasses mostly read high. It followed the changes among bulk Ge–Ga–Se glasses, but among like tellurides it did worse than assuming none. Other temperatures are unchecked, and many such glasses soften or crystallise below 600 K.", "at_300_k_w_per_m_k": 0.135, "along_x_y_and_z_at_300_k_w_per_m_k": [0.144, 0.113, 0.148], "by_temperature_w_per_m_k": {"100 K": 0.124, "150 K": 0.13, "200 K": 0.133, "250 K": 0.134, "300 K": 0.135, "400 K": 0.136, "500 K": 0.136, "600 K": 0.137}}, "dielectric_response": {"method": "Perturbation theory in r²SCAN+rVV10 by our DFT code, on one shifted k-point, with the ions' part from the harmonic modes at Γ. One soft mode can dominate that part in a cell.", "known_error": "These weren't checked against measurements, and defect levels in a quenched cell's gap can inflate them. In 99 chalcogenide cells the electronic constant was a median 6% above that of a method in VASP, and the static one 9%. In this cell, the program warned that the k-points may be too few for this response.", "electronic_dielectric_constant": 11.3, "static_dielectric_constant": 20.1, "mean_born_charges_e": {"As": 1.0, "Ge": 2.52, "Se": -1.33, "Te": -0.53}}, "run_times": ["r²SCAN+rVV10 relaxation, perturbation theory with a field and Allen–Feldman sums in our DFT code (101 atoms): 2,859 s on 16 vCPUs (AMD EPYC)."]}